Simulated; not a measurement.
{"formula": "BaP4Te2", "space_group": "Pnma", "property": "point defect", "of": {"defect": "Ba vacancy"}, "method": {"name": "r²SCAN+rVV10 supercell at one k-point, searched from several starting structures in PBEsol, corrected for its size, and set against HSE06's band edges", "program": "VASP 6.6.1, with our DFT code for the band edges and the permittivity, and pydefect 0.10.1 for the correction"}, "notes": ["Charges from +2 to −2 were calculated, in a supercell of 56 atoms whose images lie 9.6 Å apart. There, at one mean-value k-point, away from Γ, VASP relaxed 13 defect structures with PBEsol, and then, with r²SCAN+rVV10, the best at each charge that the defect held. A relaxation stops, often at its first step in the second functional, once it is predicted to gain under 4 meV more in the first or 8 meV in the second, and that gain is counted. One that runs out of steps may have up to 50 meV left. The size correction (after Kumagai and Oba) uses a static permittivity of 12.2 to 19.5 by axis.", "Only the nearest neighbours are listed, so longer bonds may be left out.", "The remaining notes are on the crystal's structure and ground state.", "The gap in r²SCAN+rVV10 is typically 20 to 30% too narrow, by our tests."], "caution": "Some of these results are doubtful; see the notes after them.", "values": {"stable_charges": null, "transition_levels": null, "formation_energy_with_fermi_level_at_valence_band_top_eV": null, "formation_energy_with_fermi_level_in_mid_gap_eV": null}, "structure": {"cell": {"a": 16.564, "b": 6.498, "c": 7.095}, "sites": [["Ba", "4c", 0.1621, 0.25, 0.1003], ["P", "4c", 0.0967, 0.25, 0.6659], ["P", "4c", 0.3785, 0.25, 0.1206], ["P", "8d", 0.0651, 0.0063, 0.4619], ["Te", "4c", 0.2473, 0.25, 0.5952], ["Te", "4c", 0.4373, 0.25, 0.4404]], "relaxed_in": "r²SCAN+rVV10", "starting_structure": "a measured one from the Crystallography Open Database"}, "ground_state": {"method": "r²SCAN+rVV10", "program": "our DFT code", "energy_above_hull_meV_per_atom": 0, "magnetic_order": "none"}, "notes_on_the_results": {"notes": ["The band edges are HSE06's, by our DFT code, 1.7 eV apart. Aligned by the mean electrostatic potential, HSE06's valence-band top lies 0.24 eV below r²SCAN+rVV10's, and its conduction-band bottom 0.16 eV above r²SCAN+rVV10's, whose gap is 1.30 eV with the supercell's settings. These values leave out spin–orbit coupling, which narrows the ground state's gap by 0.04 eV. Unless it is said below, a deep level stays put while those edges move, so its depth changes by that edge's shift.", "The defect's levels aren't settled, since at a charge of +2 the whole cell rearranged. Started from the same rearrangement, the perfect supercell gains nothing that matters in PBEsol, so the rearrangement is the defect's own, and reaches too far for this cell.", "The study goes on without counting those runs of the defect, so none of the numbers below is settled. That leaves no calculated state at a charge of +2, though one there may be stable. It may lie far lower, so any formation energy below may be far too high, and any charge beyond those that were calculated is a guess. As the Fermi level rises through the gap, the defect's charge goes from +1 to −1, then −2. (+1/−1) isn't settled: at a charge of 0, a further hole may well be held like the one before it, but this method can't show by how much. The charge of +1 may not be stable at all, since the state at a charge of 0 may lie lower. (−1/−2) lies 0.56 eV above the valence-band top and 1.15 eV below the conduction-band bottom. At a charge of +1 the hole has a wide orbital made of the band's own states, so that hole's energy is counted from the valence-band top, and moves with it from r²SCAN to HSE06.", "At a charge of −1, with one unpaired electron and 73% of the atoms' spin on seven Te and one P, its 4 nearest P (at first 3.27 to 3.59 Å away) move about 0.1 Å inwards, and its 7 nearest Te (at first 3.58 to 3.85 Å away) move by up to 0.1 Å outwards and 0.2 Å inwards. At a charge of +1, with one unpaired electron and 46% of the atoms' spin on three Te and one P, one Te atom nearby moves 1.0 Å towards the site, and then has 2 P at 2.94 Å, 2 Te at 3.13 Å and 1 Ba at 3.38 Å. At a charge of −2, its 4 nearest P (at first 3.27 to 3.59 Å away) move about 0.1 Å inwards, and its 7 nearest Te (at first 3.58 to 3.85 Å away) move by under 0.05 Å on average.", "Formation energy, not settled: 0.90 eV with the Fermi level in mid-gap (1.52 eV at the valence-band top and −0.80 eV at the conduction-band bottom), under the conditions of growth that favour the defect most, with a chemical potential, counted from the element at 0 K, of −4.49 eV for Ba, in equilibrium with elemental P and elemental Te. Under the conditions that favour it least, it costs 0.52 eV more. Where the energy is below zero, the defect would form until it had moved the Fermi level.", "At a charge of −1 the defect can capture an electron from the conduction-band bottom, which frees 1.15 eV. Its luminescence isn't settled, since its levels aren't, so these numbers are only for information. The atoms then move, by 2.4 amu^½ Å in mass-weighted distance, and give 0.11 eV to phonons, so the emission peaks at 1.04 eV. Of that relaxation, 0.03 eV is the correction for the cell's size, mostly for the ions' polarisation beyond it. The motion and its forces are only those within the cell. They relax too little within the cell for the phonons' energy to be told from noise, but by a classical estimate the band is 0.18 eV wide at half its height at 300 K. As it came, that energy is 21 meV, for a Huang–Rhys factor of 5.1, which is only for information. The two states' parabolas cross 2.5 eV up, which is the classical barrier to capture without light. Any error in HSE06's gap passes into these energies.", "At a charge of +2 at least one starting structure didn't settle, or rearranged the whole cell, and is left out.", "These further numbers aren't settled. A state at a charge of +2 isn't counted, since the whole cell rearranged. If it is counted, then by r²SCAN+rVV10's own states, at +2, +1, 0, −1 and −2, (0/−1) lies 0.08 eV inside the valence band, (+1/−1) lies 0.27 eV above the valence-band top and the uncounted state at a charge of +2 misses being stable by 0.21 eV. A carrier in a wide orbital is counted from its band edge there, and moves with it from r²SCAN to HSE06. The energy of so spread a hole depends on the cell. At its one k-point, the perfect crystal's highest filled level lies 0.22 eV below the valence-band top."], "on_the_method": {"known_error": "This sort of defect wasn't checked systematically, but donors' levels deeper than 0.1 eV were 0.4 eV from measured ones on average, and anion vacancies' 0.6 eV; formation energies were 0.5 eV off for Schottky and Frenkel pairs, nearly all in halides, and a like calculation of neutral oxygen vacancies was 0.8 eV off."}}, "run_times": {"this_property": ["Our DFT code, r²SCAN single point (28 atoms, 18 k-points): 19 s on 4 vCPUs (AMD EPYC).", "Our DFT code, r²SCAN single point (28 atoms, 60 k-points): 16 s on 16 vCPUs (AMD EPYC).", "Our DFT code, r²SCAN single point with band energies, 3 runs (28 atoms, 18 k-points): from 12 s (bands at 11 k-points) to 20 s (bands at 37 k-points) on 16 vCPUs, summing to 47 s.", "Our DFT code, HSE06 single point with band energies (28 atoms, 18 k-points, bands at 3 k-points): 4.2 min on 32 vCPUs (Intel Xeon).", "Our DFT code, r²SCAN single point with band energies (28 atoms, 24 k-points, bands at 4 k-points): 15 s on 16 vCPUs (Intel Xeon).", "Our DFT code, r²SCAN DFPT Γ-point phonons, permittivity and Born charges with their ground state (28 atoms, 32 k-points, further k-points of its own for the field's response): 5.5 min on 16 vCPUs (Intel Xeon).", "pydefect, finite-size charge corrections, 16 runs: 2 to 4 s each on 4 vCPUs (AMD EPYC), summing to 49 s.", "Its runs, timed or not, include those on the perfect crystal, and any on an element, but not those behind its hull of competing phases."]}}